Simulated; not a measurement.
{"formula": "Fr2Mg3F8", "space_group": "C2/m", "property": "band gap", "method": {"name": "HSE06, without phonons or spin–orbit coupling, but for the values that name the coupling", "program": "dft"}, "notes": ["HSE06's band edges were sought on its k-mesh, at points where the ground state's bands lie at or near their edges, and where its own levels pointed to a narrower gap. So a place that symmetry doesn't fix is usually taken from those bands, and is only rough.", "The change that spin–orbit coupling makes to the gap is from HSE06 made self-consistent with it.", "Coordinates of k are in the reciprocal axes of the conventional cell.", "The remaining notes are on the crystal's structure and ground state.", "Nearly all the compounds of Fr from which the hull is built are copies of like elements' compounds, so a missing competing phase is likelier than usual."], "values": {"band_gap_eV": 7.31, "gap_type": "indirect", "valence_top_at": "near k = (0, 0.37, 0)", "conduction_bottom_at": "Γ", "least_direct_gap_eV": 7.35, "least_direct_gap_at": "Γ", "band_gap_with_spin_orbit_eV": 7.04, "gap_type_with_spin_orbit": "direct, or nearly so", "least_direct_gap_with_spin_orbit_eV": 7.04}, "structure": {"cell": {"a": 14.317, "b": 6.283, "c": 5.353, "beta": 108.61}, "sites": [["Fr", "4i", 0.2764, 0, 0.8102], ["Mg", "2a", 0, 0, 0], ["Mg", "4h", 0, 0.2574, 0.5], ["F", "4i", 0.0759, 0, 0.396], ["F", "4i", 0.4128, 0, 0.517], ["F", "8j", 0.0746, 0.2155, 0.8752]], "relaxed_in": "r²SCAN", "starting_structure": "a guess, made by putting other elements into another crystal's structure, with its cell estimated from like compounds, by learned potentials and a fit to DFT's volumes"}, "ground_state": {"method": "r²SCAN", "program": "dft", "energy_above_hull_meV_per_atom": 48, "band_gap_eV": 6.16, "band_gap_with_spin_orbit_eV": 6.02, "magnetic_order": "none"}, "notes_on_the_results": {"on_the_method": {"known_error": "In our tests on 19 halides to which it gave over 6 eV, HSE06 was 2 eV narrower than the measured gap on average."}}, "run_times": {"this_property": ["HSE06 single point with band energies, 2 runs (13 atoms): 9 s (30 k-points, bands at 5 k-points) and 12 s (16 k-points, bands at 2 k-points) on 16 vCPUs.", "HSE06+SOC single point with band energies (13 atoms, 16 k-points, bands at 2 k-points): 5.2 min on 32 vCPUs (Intel Xeon).", "Together these used 2.9 vCPU-hours."]}}